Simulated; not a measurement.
{"formula": "Cu3N", "space_group": "Pm-3m", "property": "relaxed structure and ground state", "method": {"name": "r²SCAN-L", "program": "VASP 6.6.1", "in_general": "The crystal is relaxed with density functional theory in VASP, a plane-wave PAW code, using r²SCAN-L, a meta-GGA functional that takes the density's Laplacian in place of the orbitals' kinetic energy, with spin. DFT starts from a learned potential's guess (PET-MAD or PET-OMat) where that lies near the starting structure, and from the starting structure too where the guess goes far. A few collinear magnetic orders are tried wherever a moment survives, and the relaxation keeps the starting symmetry unless such an order lowers it. All this is at 0 K, for perfectly ordered crystals, without zero-point energy, spin–orbit coupling, a Hubbard U or long-range dispersion forces. VASP gives the energies, forces and stresses, and our own optimiser moves the atoms and the cell, with the stress corrected for the finite cutoff. With moments it converges badly in VASP at these settings. In our tests on 16 small magnets a tenth of its runs failed, and only four crystals had a result after four or more hours on 16 CPUs. Four elements that it doesn't take here converged in it to energies that seem too low by over 0.1 eV per atom, and a compound could do the same.", "caveats": ["In our tests this functional took one or more elements, which it isn't run on, to energies that seem too low by over 0.1 eV per atom. A compound could do the same."]}, "values": {"volume_Å3_per_atom": 13.82, "density_g_per_cm3": 6.15, "formation_energy_eV_per_atom": 0.226, "band_gap_eV": 0.28, "least_direct_gap_eV": 0.82, "magnetic_order": "none"}, "structure": {"cell": {"a": 3.809}, "sites": [["Cu", "3c", 0, 0.5, 0.5], ["N", "1b", 0.5, 0.5, 0.5]], "relaxed_in": "r²SCAN-L", "starting_structure": "a measured one from the Crystallography Open Database", "before_relaxation": {"space_group": "Pm-3m", "cell": {"a": 3.814}, "sites": [["Cu", "3c", 0, 0.5, 0.5], ["N", "1b", 0.5, 0.5, 0.5]]}}, "measured": ["Measured at an unlisted temperature: a = 3.814 Å (Zachwieja and Jacobs, Journal of the Less-Common Metals 161, 175, 1990; COD 1536894). The relaxed volume is 0.4% smaller."], "notes_on_the_results": {"notes": ["Relaxed Cu₃N: space group Pm-3m, 4 atoms in the primitive cell, 13.82 Å³ per atom, 6.15 g/cm³", "Neighbours: Cu has 2 N at 1.90 Å (180° apart) and 8 Cu at 2.69 Å. N has 6 Cu at 1.90 Å [NCu₆ octahedron].", "Formation energy: 0.226 eV per atom, from fcc Cu (space group Fm-3m) and N₂ molecules.", "Magnetism: no moments survive from a start with parallel spins.", "Band gap (r²SCAN-L): 0.28 eV, indirect, from R to M. The least direct gap is 0.82 eV, at a point near k = (0.5, 0.5, 0.25). Here k is in the reciprocal axes of the conventional cell."]}, "run_times": {"this_calculation": ["VASP, r²SCAN-L single point, 2 runs (4 atoms): 70 s (5×5×5 k-mesh, spin-polarised, light settings) and 85 s (500 k-points) on 4 vCPUs.", "The learned potential PET-OMat, finite-difference Hessian to precondition DFT's relaxation (4 atoms): 7 s on 4 vCPUs (Intel Xeon).", "VASP, r²SCAN-L relaxation (4 atoms, 5×5×5 k-mesh, 3 steps): 1.8 min on 4 vCPUs (AMD EPYC).", "VASP, r²SCAN-L single point with band energies (4 atoms, 500 k-points, bands at 99 k-points): 2.0 min on 4 vCPUs (Intel Xeon).", "Together these used 26 vCPU-minutes."]}}